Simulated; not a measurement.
{"formula": "Nb4VSi3", "space_group": "I4/mcm", "property": "surface energy and work function", "of": {"face": "(1 0 0)", "termination": "Nb, with Si at 0.63 Å beneath it as cut"}, "method": {"name": "r²SCAN on a slab", "program": "dft"}, "notes": ["The cut breaks 32.5 Nb–Si (2.65 to 2.87 Å), 16.2 Nb–V (3.15 Å) and 8.1 Nb–Nb (2.83 Å) bonds per nm², for the two new faces together.", "The slab is bare and stoichiometric. A learned potential (PET-OMat) chose its cut and starting positions, from which r²SCAN relaxed it."], "caution": "Some of these results are doubtful; see the notes after them.", "values": {"surface_energy_J_per_m2": null, "work_function_eV": null}, "structure": {"cell": {"a": 9.955, "c": 4.945}, "sites": [["Nb", "16k", 0.0791, 0.2202, 0], ["V", "4b", 0, 0.5, 0.25], ["Si", "4a", 0, 0, 0.25], ["Si", "8h", 0.1567, 0.6567, 0]], "relaxed_in": "r²SCAN", "starting_structure": "a calculated one from the Alexandria database", "slab": {"atoms": 48, "thickness_A": 14.9, "surface_cell": {"a": 4.95, "b": 9.96, "gamma": 90.0}}}, "ground_state": {"method": "r²SCAN", "program": "dft", "energy_above_hull_meV_per_atom": 10, "magnetic_order": "antiferromagnetic", "kind_of_order_is_decided_in_this_method": false}, "notes_on_the_results": {"notes": ["The slab, or the cell that it's set against, may not have kept the crystal's state of spins and orbitals. So its figures are unreliable, and none is given as a value.", "The remaining notes are on the crystal's structure and ground state.", "The magnetic order is undecided, since the lowest states are too close to rank with confidence. Only some starts reach its moments, and DFT often gives such a metal moments that the real one lacks, so this one's may not be real."], "on_the_method": {"known_error": "None applies, since it gives no value."}}, "run_times": {"this_property": ["The learned potential PET-OMat, first guess at the structure, which DFT may not use (16 atoms): 8 s on 4 vCPUs (Intel Xeon).", "The learned potential PET-OMat, screening and relaxations of candidate slabs, 4 runs (at most 96 atoms): from 48 s (1 face) to 2.2 min (12 faces) on 16 vCPUs, summing to 4.8 min.", "r²SCAN relaxation in a fixed cell, 4 runs (spin-polarised, cell with vacuum): from 2.4 min (48 atoms, 25 k-points, 6 steps) to 13 min (48 atoms, 32 k-points, 5 steps) on 16 vCPUs, summing to 25 min.", "r²SCAN single point, 3 runs (spin-polarised): from 2.0 min (16 atoms, 924 k-points) to 6.8 min (48 atoms, 64 k-points, cell with vacuum) on 16 vCPUs, summing to 12 min.", "r²SCAN single point (16 atoms, 960 k-points, spin-polarised): 15 min on 4 vCPUs (Intel Xeon Platinum 8259CL).", "r²SCAN single point, 2 runs (spin-polarised, cell with vacuum): 10 s (48 atoms, 66 k-points) and 16 s (32 atoms, 121 k-points) on one H100 GPU.", "Together these used 12 vCPU-hours and 26 s of an H100.", "These runs were for 3 cuts of its faces together."]}}